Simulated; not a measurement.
{"formula": "Ag2Ta4O11", "space_group": "R-3c", "property": "dielectric response", "method": {"name": "r²SCAN perturbation theory, at 0 K", "program": "dft", "known_error": "In our tests against measurements, in r²SCAN, electronic permittivities over 5, in transition metals' compounds, were typically 16% too high (12 crystals), and static ones over 40 were from 6 to 130% too high, the largest worst (8, mostly measured at room temperature)."}, "notes": ["The indices and the reflectance, at normal incidence, hold well below the gap and above the vibrations, and the polarisability is by Clausius and Mossotti's relation. A single permittivity is a mean over directions, and the single index and the reflectance follow from the mean electronic permittivity. The principal indices are listed lowest first, and the birefringence is their spread.", "Tensors have x along a and y in the plane of a and b, and a Born tensor is that of the atom at its site's listed position, with a row for each direction of the field. An element's sites are numbered in the structure's order.", "The listed frequencies are harmonic, at Γ and transverse, with each degenerate set given once. Stability away from Γ wasn't calculated.", "The values leave out spin–orbit coupling.", "The remaining notes are on the crystal's structure and ground state.", "r²SCAN puts Cu's and Ag's filled d levels too high, so such a compound's gap is typically 0.8 to 1.5 eV too narrow, and can close."], "values": {"static_permittivity": 75.2, "electronic_permittivity": 5.52, "ionic_permittivity": 69.6, "refractive_index": 2.35, "principal_refractive_indices": [2.318, 2.318, 2.411], "birefringence": 0.094, "reflectance_below_the_gap": 0.162, "electronic_polarisability_Å3_per_formula_unit": 29.5, "static_permittivity_tensor": [[59.4, 0, 0], [0, 59.4, 0], [0, 0, 107]], "electronic_permittivity_tensor": [[5.37, 0, 0], [0, 5.37, 0], [0, 0, 5.81]], "born_charges_e": [{"site": "Ag", "mean": 1.53, "tensor": [[1.54, 0.04, 0], [-0.04, 1.54, 0], [0, 0, 1.52]]}, {"site": "Ta1", "mean": 7.96, "tensor": [[7.14, 0.21, 0], [-0.21, 7.14, 0], [0, 0, 9.62]]}, {"site": "Ta2", "mean": 7.3, "tensor": [[6.56, 0, 0], [0, 7.74, 1.41], [0, 0.6, 7.59]]}, {"site": "O1", "mean": -2.82, "tensor": [[-3.5, -0.16, 0], [0.16, -3.5, 0], [0, 0, -1.47]]}, {"site": "O2", "mean": -2.92, "tensor": [[-2.27, 0, 0], [0, -5.22, 0.07], [0, -0.16, -1.25]]}, {"site": "O3", "mean": -3.09, "tensor": [[-1.68, 0.57, 0.67], [0.56, -2.8, -1.42], [0.74, -1.48, -4.79]]}], "infrared_active_frequencies_cm-1": [45, 55, 64, 69, 108, 134, 140, 178, 189, 197, 235, 252, 304, 308, 316, 349, 353, 356, 376, 494, 498, 519, 624, 628, 683, 882], "permittivity_that_each_adds": [8.65, 4.36, 0.24, 1.68, 28.1, 5.8, 5.97, 0.08, 1.08, 0.15, 3.73, 0.33, 3.58, 1.51, 0.28, 0.76, 0.1, 0.27, 0.25, 0.85, 0.79, 0.76, 0.21, 0.0, 0.03, 0.03], "other_optical_frequencies_cm-1": [50, 56, 57, 63, 64, 72, 132, 140, 151, 159, 161, 176, 183, 194, 218, 239, 240, 255, 289, 298, 312, 322, 332, 389, 404, 410, 449, 463, 470, 496, 498, 505, 550, 628, 640, 689, 792, 867, 880, 883], "highest_polar_longitudinal_frequency_cm-1": 890}, "structure": {"cell": {"a": 6.213, "c": 36.957}, "sites": [["Ag", "12c", 0, 0, 0.1707], ["Ta", "6b", 0, 0, 0], ["Ta", "18e", 0.3635, 0, 0.25], ["O", "12c", 0, 0, 0.0932], ["O", "18e", 0.752, 0, 0.25], ["O", "36f", 0.0347, 0.2768, 0.531]], "relaxed_in": "r²SCAN", "starting_structure": "a calculated one from the Materials Project"}, "ground_state": {"method": "r²SCAN", "program": "dft", "energy_above_hull_meV_per_atom": 0, "magnetic_order": "none"}, "notes_on_the_results": {"notes": ["Of the 69.6 that the ions add to the mean permittivity, 28.1 comes from the vibration at 108 cm⁻¹ (kinetic energy 50% Ta and 49% O), 8.65 from that at 45 cm⁻¹ (57% Ag and 41% Ta) and 5.97 from that at 140 cm⁻¹ (62% Ta and 34% O). The polar vibrations' mean frequency, weighted by what each adds and taken over inverse squares, is 86 cm⁻¹.", "The lowest optical vibration's kinetic energy is 57% Ag and 41% Ta, and the highest one's 100% O.", "The structure's symmetry forbids piezoelectricity."]}, "run_times": {"this_property": ["r²SCAN DFPT Γ-point phonons, permittivity and Born charges with their ground state (34 atoms, 49 k-points, further k-points of its own for the field's response): 2.8 min on 16 vCPUs (AMD EPYC)."]}}